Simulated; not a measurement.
{"formula": "La2In5Ga", "space_group": "Amm2", "property": "plasma frequency and Fermi velocity", "method": {"name": "r²SCAN", "program": "The DFT code and BoltzTraP2 26.3.1", "known_error": "In our tests on 28 metals, its plasma frequencies missed the measured ones by 13% in the median and were mostly too high, most of all in the magnets Fe and FeSn, at 1.7 and 2.6 times the measured."}, "notes": ["BoltzTraP2 interpolated the bands from 8736 irreducible k-points. The sums over the Fermi surface are at 300 K, without spin–orbit coupling. The plasma frequency is Drude's, unscreened. All electrons are taken to have one mean free path λ, which isn't calculated. Correlations that make electrons heavier are left out."], "structure": {"cell": {"a": 4.962, "b": 6.926, "c": 12.24}, "sites": [["La", "2a", 0, 0, 0], ["La", "2b", 0.5, 0, 0.3451], ["In", "2a", 0, 0, 0.5248], ["In", "4d", 0, 0.2245, 0.7508], ["In", "4e", 0.5, 0.2276, 0.6039], ["Ga", "2b", 0.5, 0, 0.8181]], "relaxed_in": "r²SCAN", "starting_structure": "a calculated one from the Open Quantum Materials Database"}, "values": {"plasma_frequency_eV": 3.6, "rms_fermi_velocity_1e5_m_per_s": 6.25, "resistivity_times_mean_free_path_1e-16_ohm_m2": 25.6, "lowest_plasma_frequency_eV": 2.77, "highest_plasma_frequency_eV": 4.81, "resistivity_times_mean_free_path_along_best_axis_1e-16_ohm_m2": 15.1, "resistivity_times_mean_free_path_along_worst_axis_1e-16_ohm_m2": 39.8}, "ground_state": {"method": "r²SCAN", "program": "dft", "energy_above_hull_meV_per_atom": 28, "magnetic_order": "none"}, "notes_on_the_results": {"notes": ["The plasma frequency is 4.81 eV along a, 2.83 along c and 2.77 along b, with a root mean square of 3.60. On their own k-mesh, these sums have 0.33 states per eV and atom at the Fermi level.", "The resistivity times λ is 15.1 × 10⁻¹⁶ Ω m² along a, 38.9 along c and 39.8 along b, with a harmonic mean of 25.6."]}, "run_times": {"this_property": ["r²SCAN single point with band energies (8 atoms, 252 k-points, bands at 72 k-points): 30 s on 4 vCPUs (AMD EPYC).", "r²SCAN single point with band energies, 13 runs (8 atoms, 252 k-points): from 14 s (bands at 168 k-points) to 2.0 min (bands at 2,912 k-points) on 16 vCPUs (AMD EPYC), summing to 10 min.", "BoltzTraP2, band interpolation and Boltzmann transport, 5 runs (8 atoms, 5 bands): from 4 s (72 irreducible k-points) to 59 s (3,140 irreducible k-points) on 4 vCPUs (AMD EPYC), summing to 84 s.", "BoltzTraP2, band interpolation and Boltzmann transport (8 atoms, 5 bands, 8,736 irreducible k-points): 7.7 min on 32 vCPUs (AMD EPYC).", "Together these used 6.9 vCPU-hours."]}}